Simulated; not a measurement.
{"formula": "BaCaMgAu2", "space_group": "I-4m2", "property": "electric field gradients and quadrupole couplings", "method": {"name": "r²SCAN", "program": "dft", "known_error": "These runs use's own PAW data, which differ from the ground state's."}, "notes": ["The gradients are for atoms at rest. Vzz is the tensor's principal value of largest size. A coupling is the size of eQVzz/h, for the isotope's tabulated quadrupole moment Q (Stone, IAEA, INDC(NDS)-0833, 2021).", "Spin–orbit coupling is left out, which can move the gradients at and beside Au. In our tests it moved some heavy elements' by next to nothing, and Bi's in Bi₂Se₃ by over half."], "caution": "Some of these results are doubtful; see the notes after them.", "values": {"sites": {"Ba": {"Vzz_1e21_V_per_m2": 5.49, "asymmetry": 0.0, "isotope": "137Ba", "quadrupole_coupling_size_MHz": 31.3, "highest_NQR_line_MHz": 15.7}, "Ca": {"Vzz_1e21_V_per_m2": 1.68, "asymmetry": 0.0, "isotope": "43Ca", "quadrupole_coupling_size_MHz": 1.66, "highest_NQR_line_MHz": 0.356}, "Mg": {"Vzz_1e21_V_per_m2": -0.41, "asymmetry": 0.0, "isotope": "25Mg", "quadrupole_coupling_size_MHz": 1.95, "highest_NQR_line_MHz": 0.586}, "Au": {"Vzz_1e21_V_per_m2": 25.8, "asymmetry": 0.62, "Vzz_axis": "at right angles to c", "isotope": "197Au", "quadrupole_coupling_size_MHz": 341, "highest_NQR_line_MHz": 181}}}, "structure": {"cell": {"a": 4.63, "c": 13.096}, "sites": [["Ba", "2a", 0, 0, 0], ["Ca", "2c", 0, 0.5, 0.25], ["Mg", "2d", 0, 0.5, 0.75], ["Au", "4e", 0, 0, 0.3893]], "relaxed_in": "r²SCAN", "starting_structure": "a calculated one from the Alexandria database"}, "ground_state": {"method": "r²SCAN", "program": "dft", "energy_above_hull_meV_per_atom": 82, "magnetic_order": "none"}, "notes_on_the_results": {"notes": ["By Löwdin's projections in the DFT code, Au's d orbitals hold 9.73 electrons, and dxy + dx²−y² − (dxz + dyz)/2 − dz² is +0.01, with z along the axis of Vzz. These counts move charge from anions to cations, so they compare only between sites with like neighbours, and to about 0.03 electron. A positive imbalance makes Vzz more positive, but uneven p orbitals, which aren't counted, often outweigh it.", "The gradient at Au is less sure than the known error says. Those of linear gold(I) were 11 to 38% too small, and those of square-planar gold(III) up to 1.9 mm/s off, most of all where the measured one is near zero.", "At Ba, Ca and Mg, a coarser mesh of k-points may change the gradient by up to a quarter, or by 0.04 × 10²¹ V/m² where it is small."]}, "run_times": {"this_property": ["r²SCAN single point with electric field gradients (5 atoms, 3,087 k-points): 2.3 min on 4 vCPUs (Intel Xeon).", "r²SCAN single point with electric field gradients on a coarser k-mesh as a check (5 atoms, 1,600 k-points): 21 s on 4 vCPUs (Intel Xeon).", "r²SCAN single point (5 atoms, 800 k-points): 23 s on 4 vCPUs (AMD EPYC).", "Together these used 12 vCPU-minutes."]}}